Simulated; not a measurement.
{"film": "amorphous In–Ga–Zn oxide (In:Ga:Zn = 4:1:1)", "defect": "one added H", "method": "Plane-wave PAW DFT in VASP 6.6.1, with the potentials In_d, Ga_d_GW, Zn, O and H, at 450 eV, in a periodic amorphous cell of about 72 metal atoms, made self-consistent at the one k-point (¼, ¼, ¼). Each run begins with a rough one in PBEsol, which in a charged cell gives a BRMIX warning, as it starts from neutral atoms. Every run is a single point at a structure that r²SCAN relaxed in our DFT code, in a cell that a learned potential had quenched. A defect's structure is a minimum from a search about one site. It needn't be the lowest there, nor its charge the stable one. The cell has one defect for about 100 O, and a uniform background cancels any charge. Its O are matched to the perfect film's by the least movement, which also names any vacant site, and a distance from the defect is from the nearest of that site and its H. r²SCAN and LAK are meta-GGAs, and HSE06 is a screened hybrid. A shift is a core electron's binding energy, as XPS sees it, less its element's mean in the perfect cell. An initial-state shift has no hole, and is that of the depth of r²SCAN's 1s level, for the metals too. A shift with the hole comes from the cost in total energy of taking an electron from one atom's O 1s, In 3d, Ga 2p or Zn 2p shell and out of the cell, while the valence electrons relax, without spin, and the atoms and the other core electrons are held. That cost less the 1s level's depth is set against its mean over eight O, or two atoms of that metal, drawn at random from the perfect cell, and the difference is added to the initial-state shift. A defect's cell is aligned with the perfect one on the levels of the half of the atoms that lie furthest from the defect. The atoms described are any hydroxyl's O, the nearest metal to any H on metal and, where electrons are trapped, the nearby metal or pair of metals whose spheres gain most s electrons in r²SCAN. Beside an H, those must also match the metals that hold the electrons in our DFT code. If that leaves no O or no metal, the most changed one is added, which is that within 4 Å whose 1s level the defect moves most, up or down. In, Ga and Zn count as bonded to O within 2.65, 2.35 and 2.5 Å, and to H within 2.45, 2.2 and 2.25, and H to O within 1.3.", "film's_making": "The film is modelled by 7 cubic, periodic and stoichiometric cells of 174 atoms, with no surface and no hydrogen of their own. A learned potential cooled each from a melt, at 10 K/ps from 1,900 to 700 K, at no pressure. 1 more of this film's cells was dropped for beginning to crystallise. r²SCAN relaxed the cells to zero pressure, though a cube keeps a shear stress of about 1 GPa, and aged them: it put a vacancy (neutral, and +2) or a proton at each O, or a hydride beside each metal atom, relaxed, undid that and relaxed again, and kept any form that was over 0.04 eV lower with no O–O or metal–metal bond. A wider search can still find lower ones. A sputtered or ALD film isn't made so, and its structure may differ.", "known_errors": "An initial-state shift can have the wrong sign beside a defect: in our first 450 or so defects, r²SCAN's hole added 0.4 to 1.0 eV at a hydroxyl, and took 0.3 to 1.0 eV from a metal with trapped electrons, 0.2 ± 0.1 from a hydride's metal and 0.1 ± 0.2 from an O beside a vacancy. Beside a charged defect that was alone, with no free carriers, the shifts would be roughly 0.2 eV higher for each positive charge and lower for each negative one, which can be 100% of them, and that isn't added. The few drawn atoms leave the zero of the shifts with a hole unsure by about 0.04 eV, or 8% of a shift of 0.5 eV. In five defects' cells, a cutoff of 600 eV or four k-points moved r²SCAN's shifts by at most 0.01 eV, or 2% of their mean size. Between gases, such shifts were within about 5% of those of PySCF with all electrons, though each metal had only two or three gases. No larger cell was tried, and no second code has repeated a film.", "lab_check": "Against hydroxyls' measured O 1s shifts in eight crystalline hydroxides and oxyhydroxides, r²SCAN's were 14% (0.16 eV) off on average, mostly too small, which passes our bar of 25%. LAK's and HSE06's were 12% off. In amorphous InGaZnO₄, ZnGa₂O₄ and ZnAl₂O₄, seven separations of O 1s from a metal's line, less the same in that metal's own oxide, were 92% (0.23 eV) off in r²SCAN, which misses that bar, though the sources themselves scatter by 0.1 to 0.3 eV. The shifts of metal–metal bonds in GaSe and InSe had the right sign and were 33% too small, but are too few for a test. No shift at a vacancy or a hydride was checked.", "series": "XPS shifts: added H atoms in amorphous In–Ga–Zn oxide (In:Ga:Zn = 4:1:1)", "cell": {"name": "cell 4, site 160", "atoms_with_no_defect": "In48 Ga12 Zn12 O102", "side_Å": 13.05, "film's_density_g/cm³": 6.37}, "charge": "+1", "hydrogen_is": "a hydroxyl", "atoms_within_4_Å_of_the_defect_or_described_below,_by_their_numbers_in_this_cell,_xyz_in_Å": "H 174: 0.00 0.00 0.00; O 114: 0.88 0.11 0.41; O 160: -1.71 -0.16 0.13; In 26: 0.16 1.64 1.80; O 150: 0.10 -1.31 -2.28; In 6: -1.87 -1.14 -1.68; In 34: 1.53 -2.15 -0.96; In 20: 2.65 1.10 -0.45; Ga 57: -2.26 -0.62 1.85; O 101: -1.43 2.65 0.74; O 123: 0.25 -3.12 0.30; O 135: -1.13 0.31 3.06; O 119: 2.78 -0.64 -1.83; In 41: -3.12 1.45 -0.23; O 157: 1.84 1.93 -2.22; O 81: 1.87 2.86 0.59; In 3: 1.38 0.08 -3.26; O 162: -2.61 0.83 -2.30; O 118: 1.85 1.53 2.96; O 97: 3.74 -0.02 0.92; O 90: -2.24 -2.41 2.03", "atoms": [{"line": "O 1s of atom 114", "is": "a hydroxyl's O", "neighbours_(and_how_many_O_each_metal_has)": "In at 2.19 Å (6 O), In at 2.20 Å (6 O); H at 0.983 Å", "from_the_defect_Å": 0.98, "in_the_perfect_film": "In at 2.05 Å (6 O), In at 2.11 Å (6 O), In at 2.15 Å (6 O)", "moved_from_there_Å": 0.34, "initial-state_shift_in_r²SCAN_eV": 0.31, "of_which_the_change_from_the_perfect_film_eV": 1.2, "shift_with_the_hole_eV": {"r²SCAN": 0.94, "LAK": 1.08, "HSE06": 0.95}}, {"line": "In 3d of atom 20", "is": "the most changed metal within 4 Å", "neighbours": "O at 2.08, 2.12, 2.18, 2.20, 2.23 and 2.37 Å; nearest metal Zn at 3.15 Å", "from_the_defect_Å": 2.9, "in_the_perfect_film": "O at 2.09, 2.11, 2.13, 2.17, 2.27 and 2.34 Å; nearest metal Zn at 3.12 Å", "moved_from_there_Å": 0.09, "initial-state_shift_in_r²SCAN_eV": -0.19, "of_which_the_change_from_the_perfect_film_eV": 0.42, "shift_with_the_hole_eV": {"r²SCAN": -0.14, "LAK": -0.13, "HSE06": -0.17}}], "other_atoms_within_4_Å": {"columns": "the atom (and its neighbours), its distance from the defect in Å, its initial-state shift in r²SCAN, and the change in that from the perfect film, in eV", "rows": ["O 160 (In2Ga, was In3Ga) 1.72 0.08 0.02", "In 26 (6 O) 2.44 0.38 0.05", "O 150 (In4) 2.63 0.18 0.15", "In 6 (5 O) 2.76 0.24 -0.02", "In 34 (5 O, was 6 O) 2.81 -0.04 0.39", "Ga 57 (4 O) 2.99 -0.07 -0.01", "O 101 (In3Ga) 3.10 0.36 -0.04", "O 123 (In2Ga) 3.14 -0.03 0.12", "O 135 (In3Ga) 3.28 0.61 0.01", "O 119 (In3Zn) 3.39 -0.04 0.36", "In 41 (6 O) 3.45 0.49 -0.09", "O 157 (In3) 3.47 -0.50 0.18", "O 81 (In4) 3.47 0.25 0.24", "In 3 (6 O) 3.54 0.01 0.16", "O 162 (In2GaZn) 3.58 0.17 -0.01", "O 118 (In3) 3.81 -0.31 0.06", "O 97 (In2Ga) 3.85 -0.14 0.19", "O 90 (In2Ga) 3.86 -0.09 -0.05"]}, "initial-state_shifts_in_r²SCAN_of_the_cell's_101_O_other_than_a_hydroxyl's": {"mean_change_from_the_perfect_film_of_the_12_within_4_Å_eV": 0.1, "greatest_eV": {"here": 0.67, "at_the_same_sites_in_the_perfect_film": 0.64}, "number_over_+0.8_eV": {"here": 0, "at_the_same_sites_in_the_perfect_film": 0}}, "rough_addition_to_the_shifts_beside_the_defect_if_it_were_alone,_with_no_background_or_free_carriers,_as_a_point_charge_in_the_film's_calculated_static_permittivity_eV": 0.18, "mean_seconds_for_one_hole_on_16_vCPUs,_with_the_last_two_starting_from_r²SCAN's_orbitals": {"the start in PBEsol": 280, "r²SCAN": 482, "LAK": 530, "HSE06": 2976}, "run_times": ["r²SCAN ground state, with core levels and field gradients, in VASP, 2 runs (174 to 175 atoms): 749 to 846 s each on 16 vCPUs (AMD EPYC).", "single points with a core hole in r²SCAN, then LAK, then HSE06, in VASP, 2 runs (175 atoms): 3,861 to 4,678 s each on 16 vCPUs (AMD EPYC, Intel Xeon).", "LAK ground state, with core levels and field gradients, in VASP (175 atoms): 603 s on 16 vCPUs (Intel Xeon).", "HSE06 ground state, with core levels and field gradients, in VASP (175 atoms): 3,050 s on 16 vCPUs (Intel Xeon)."]}